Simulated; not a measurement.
{"formula": "Lu3AlO6", "space_group": "Cmc2_1", "property": "effective masses", "method": {"name": "r²SCAN without spin–orbit coupling or phonons, as the bare bands' conductivity masses, averaged over each edge's carriers at 300 K", "program": "The DFT code and BoltzTraP2 26.3.1", "known_error": "In our tests against HSE06 with spin–orbit coupling, r²SCAN's mean masses were 8% off for the electrons of 12 semiconductors and 13% off for the holes of nine, which were mostly too light."}, "notes": ["A carrier's mass is the harmonic mean over directions.", "The distance to the next band is the least at one k-point, among the states within 0.1 eV of the edge.", "r²SCAN puts lutetium's filled 4f level too high, so it may form the valence top here or mix into it, where a real crystal's doesn't.", "Coordinates of k are in the reciprocal axes of the conventional cell.", "The remaining notes are on the crystal's structure and ground state.", "The gap in r²SCAN is typically 20 to 30% too narrow, by our tests."], "structure": {"cell": {"a": 8.642, "b": 10.806, "c": 5.269}, "sites": [["Lu", "4a", 0, 0.1023, 0], ["Lu", "8b", 0.192, 0.3947, 0.0486], ["Al", "4a", 0, 0.3049, 0.5818], ["O", "4a", 0, 0.2852, 0.2499], ["O", "4a", 0, 0.4572, 0.7091], ["O", "8b", 0.1553, 0.2367, 0.7508], ["O", "8b", 0.1609, 0.0178, 0.2749]], "relaxed_in": "r²SCAN", "starting_structure": "a calculated one from the Materials Project"}, "values": {"electron_mass_mₑ": 0.43, "electron_masses_by_direction_mₑ": {"along a": 0.39, "along b": 0.43, "along c": 0.46}, "electron_density_of_states_mass_mₑ": 0.42, "effective_density_of_conduction_states_at_300_K_per_cm3": 6.7e+18, "conduction_bottom_at": "Γ", "distance_to_the_next_conduction_band_eV": 0.74, "hole_mass_mₑ": 2.3, "hole_masses_by_direction_mₑ": {"along c": 0.84, "along b": 20, "along a": 22}, "hole_density_of_states_mass_mₑ": 5.0, "effective_density_of_valence_states_at_300_K_per_cm3": 2.8e+20, "valence_top_at": "zone-boundary point k = (0, 1, 0)", "distance_to_the_next_valence_band_eV": 0.0}, "ground_state": {"method": "r²SCAN", "program": "dft", "energy_above_hull_meV_per_atom": 30, "magnetic_order": "none"}, "run_times": {"this_property": ["r²SCAN single point with band energies, 5 runs (20 atoms, 48 k-points): from 13 s (bands at 45 k-points) to 47 s (bands at 320 k-points) on 16 vCPUs (AMD EPYC), summing to 2.9 min.", "r²SCAN single point with band energies (20 atoms, 48 k-points, bands at 35 k-points): 48 s on 4 vCPUs (AMD EPYC).", "BoltzTraP2, band interpolation and Boltzmann transport (20 atoms, 5 bands, 480 irreducible k-points): 13 s on 4 vCPUs (Intel Xeon).", "Together these used 51 vCPU-minutes."]}}